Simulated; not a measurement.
{"formula": "Cu10Hg3Zn2Sn5S20", "space_group": "C2", "property": "surface energy and band edges", "of": {"face": "(1 1 -4)", "terminations": ["Hg3Zn2Sn5S10, with Cu10S10 at 1.95 Å beneath it as cut", "Cu10S10, with Hg3Zn2Sn5S10 at 1.95 Å beneath it as cut"]}, "method": {"name": "r²SCAN on a slab", "program": "dft", "known_error": "In our r²SCAN tests on ten faces, ionisation energies were 0.8 eV too low on average and up to 1.7 (MgO and ZnO), and seven faces' affinities 0.4 eV off on average and up to 1.2; the surface energy is untested."}, "notes": ["The band edges given are the crystal's own.", "The surface stress is rough: in our test on one face of a metal, it went from 0.8 to 1.9 N/m with the mesh and the thickness.", "The cut breaks 4.7 Cu–S (2.30 to 2.31 Å), 2.4 Sn–S (2.44 to 2.45 Å), 1.4 Hg–S (2.56 to 2.57 Å) and 0.9 Zn–S (2.36 Å) bonds per nm², for the two new faces together.", "The slab's two sides differ, so its energy and stress are their means, and any pair of numbers is in the order of the terminations.", "The slab is bare and stoichiometric. A learned potential (PET-OMat) chose its cut and starting positions, from which r²SCAN relaxed it, with its middle held. A reconstruction may have been missed.", "The values leave out spin–orbit coupling.", "The remaining notes are on the crystal's structure and ground state.", "r²SCAN puts Cu's and Ag's filled d levels too high, so such a compound's gap is typically 0.6 to 1.1 eV too narrow, and can close."], "caution": "Some of these results are doubtful; see the notes after them.", "structure": {"cell": {"a": 12.218, "b": 5.508, "c": 24.617, "beta": 90.49}, "sites": [["Cu", "4c", -0.0058, 0, 0.2557], ["Cu", "4c", 0.105, 0.5008, 0.6449], ["Cu", "4c", 0.0957, 0.5053, 0.1529], ["Cu", "4c", 0.1979, 0.0042, 0.0504], ["Cu", "4c", 0.202, -0.0039, 0.5485], ["Hg", "2a", 0, 0.5002, 0], ["Hg", "4c", 0.2081, 0.5016, 0.7958], ["Zn", "4c", 0.0949, -0.0017, 0.4031], ["Sn", "2b", 0, 0.4981, 0.5], ["Sn", "4c", 0.1031, 0.0024, 0.8974], ["Sn", "4c", 0.1915, 0.5002, 0.3067], ["S", "4c", 0.0408, 0.7631, 0.8196], ["S", "4c", 0.0352, 0.7576, 0.3295], ["S", "4c", 0.0581, 0.2393, 0.5754], ["S", "4c", 0.0584, 0.2447, 0.0822], ["S", "4c", 0.1274, 0.2681, 0.2284], ["S", "4c", 0.1469, 0.2398, 0.7151], ["S", "4c", 0.1564, 0.7521, 0.4755], ["S", "4c", 0.1652, 0.7648, 0.9755], ["S", "4c", 0.2351, 0.7461, 0.1217], ["S", "4c", 0.2512, 0.7362, 0.6183]], "relaxed_in": "r²SCAN", "starting_structure": "a calculated one from the Materials Project", "slab": {"atoms": 200, "thickness_A": 19.5, "surface_cell": {"a": 6.7, "b": 31.82, "gamma": 94.6}}}, "values": {"mean_surface_energy_J_per_m2": 0.48, "ionisation_energy_eV": [5.21, 5.6], "electron_affinity_eV": [5.09, 5.47], "work_function_eV": [5.26, 5.65], "mean_tensile_surface_stress_averaged_over_directions_N_per_m": 0.6, "outer_atoms_move_out_from_slab_middle_A": [{"Sn": {"least": 0.29, "greatest": 0.41}, "S": -0.03, "Hg": -0.03, "Zn": -0.47}, {"S": {"least": -0.06, "greatest": 0.29}, "Cu": -0.51}]}, "ground_state": {"method": "r²SCAN", "program": "dft", "energy_above_hull_meV_per_atom": 8, "magnetic_order": "none"}, "notes_on_the_results": {"notes": ["Those differ slightly, which adds to the error of any difference between the runs, and can by itself fail a check.", "The slab has no gap, because its faces have states of their own or charge passes between them. Moments or a larger reconstruction could open a gap and lower the energy.", "HSE06 wasn't run on this slab, and so gives no band edges, but it gives the crystal a gap of 0.86 eV.", "Another cut of this face gives 0.48 J/m², as the mean of its two sides.", "The remaining notes are on the crystal's structure and ground state.", "The ground state's band edges weren't searched for again with spin–orbit coupling, so its gap with that may be too wide."]}, "run_times": {"this_property": ["The learned potential PET-OMat, first guess at the structure, which DFT may not use (40 atoms): 13 s on 4 vCPUs (AMD EPYC).", "The learned potential PET-OMat, screening and relaxations of candidate slabs, 8 runs: from 8 s (at most 128 atoms) to 8.0 min (at most 128 atoms, 13 faces) on 16 vCPUs, summing to 23 min.", "r²SCAN single point, 38 runs: from 36 s (40 atoms, 55 k-points) to 17 min (120 atoms, 30 k-points, cell with vacuum) on 16 vCPUs, summing to 3.6 h.", "r²SCAN single point, 12 runs (cell with vacuum): from 11 min (240 atoms, 6 k-points) to 26 min (240 atoms, 18 k-points) on 32 vCPUs (Intel Xeon), summing to 3.5 h.", "r²SCAN single point, 3 runs (40 atoms): from 11 s (306 k-points) to 12 s (378 k-points) on one H100 GPU, summing to 35 s.", "r²SCAN single point, 3 runs: from 2.3 min (80 atoms, 36 k-points) to 11 min (120 atoms, 18 k-points, cell with vacuum) on 16 vCPUs (AMD EPYC), summing to 20 min.", "r²SCAN single point (80 atoms, 18 k-points, cell with vacuum): 7.6 min on 4 vCPUs (AMD EPYC).", "r²SCAN relaxation in a fixed cell, 3 runs (cell with vacuum, 5 steps): from 2.2 min (80 atoms, 8 k-points) to 17 min (120 atoms, 12 k-points) on 16 vCPUs, summing to 23 min.", "r²SCAN relaxation in a fixed cell, 2 runs (200 atoms, 12 k-points, cell with vacuum): 13 min (6 steps) and 17 min (7 steps) on 32 vCPUs (Intel Xeon).", "r²SCAN relaxation in a fixed cell, 16 runs (cell with vacuum): from 60 s (40 atoms, 16 k-points, 5 steps) to 17 min (120 atoms, 14 k-points, 6 steps) on 16 vCPUs, summing to 1.9 h.", "HSE06 single point with band energies (40 atoms, 15 k-points, bands at 1 k-point): 2.1 min on 32 vCPUs (Intel Xeon).", "HSE06 single point (40 atoms, 15 k-points): 3.8 min on 32 vCPUs (AMD EPYC).", "HSE06 single point with band energies (40 atoms, 15 k-points, bands at 5 k-points): 1.8 min on 32 vCPUs (AMD EPYC).", "r²SCAN single point with band energies, 5 runs: from 31 s (40 atoms, 25 k-points, bands at 1 k-point) to 21 min (160 atoms, 18 k-points, bands at 18 k-points, cell with vacuum) on 16 vCPUs (Intel Xeon), summing to 52 min.", "HSE06 single point, 6 runs (cell with vacuum): from 3.3 min (40 atoms, 12 k-points) to 14 min (80 atoms, 4 k-points) on 16 vCPUs, summing to 54 min.", "Together these used 268 vCPU-hours and 35 s of an H100.", "These runs were for 12 cuts of its faces together."]}}